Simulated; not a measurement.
{"formula": "TiNbO4", "space_group": "I-4m2", "property": "electric field gradients and quadrupole couplings", "method": {"name": "r²SCAN+U (U = 1.4 eV on Ti)", "program": "dft", "known_error": "In our tests on 74 crystals, none a known magnet or with a U, 83 quadrupole couplings lay typically 10% from the measured ones, but small ones can be far off, and in four salts with nearly degenerate d orbitals Fe's Mössbauer splittings were mostly 1.6 to 3 times too large."}, "notes": ["The gradients are for atoms at rest. Vzz is the tensor's principal value of largest size. A coupling is the size of eQVzz/h, for the isotope's tabulated quadrupole moment Q (Stone, IAEA, INDC(NDS)-0833, 2021). A site's number counts its element's sites in the structure's order.", "The gradients are those of the magnetic state, whose order, uneven filling of the orbitals or slight distortion can give a site a gradient or an asymmetry that the structure's symmetry forbids. Where it makes a site's atoms differ, the largest is given. An NQR line leaves out the hyperfine field of that order, which would split it.", "The remaining notes are on the crystal's structure and ground state.", "r²SCAN+U can choose the wrong magnetic order, or give one to a crystal that really has none.", "A U can give moments to a compound with one d electron that really has none, as it does the metal SrVO₃, and VO₂, whose ions really pair."], "caution": "Some of these results are doubtful; see the notes after them.", "structure": {"cell": {"a": 3.917, "c": 9.807}, "sites": [["Ti", "2a", 0, 0, 0], ["Nb", "2c", 0, 0.5, 0.25], ["O", "4e", 0, 0, 0.2101], ["O", "4f", 0, 0.5, 0.048]], "relaxed_in": "r²SCAN+U (U = 1.4 eV on Ti)", "starting_structure": "a calculated one from the Alexandria database"}, "values": {"sites": {"Ti": {"Vzz_1e21_V_per_m2": 7.93, "asymmetry": 0.0, "isotope": "49Ti", "quadrupole_coupling_size_MHz": 47.4, "highest_NQR_line_MHz": 10.2}, "Nb": {"Vzz_1e21_V_per_m2": -4.21, "asymmetry": 0.0, "Vzz_axis": "along c (towards a neighbouring O)", "isotope": "93Nb", "quadrupole_coupling_size_MHz": 32.6, "highest_NQR_line_MHz": 5.43}, "O1": {"Vzz_1e21_V_per_m2": 1.78, "asymmetry": 0.45, "isotope": "17O", "quadrupole_coupling_size_MHz": 1.1, "highest_NQR_line_MHz": 0.318}, "O2": {"Vzz_1e21_V_per_m2": 1.35, "asymmetry": 0.82, "isotope": "17O", "quadrupole_coupling_size_MHz": 0.837, "highest_NQR_line_MHz": 0.228}}}, "ground_state": {"method": "r²SCAN+U", "program": "dft", "energy_above_hull_meV_per_atom": 34, "magnetic_order": "ferromagnetic", "kind_of_order_is_decided_in_this_method": false}, "notes_on_the_results": {"notes": ["By Löwdin's projections, Nb's d orbitals hold 3.09 electrons, and dxy + dx²−y² − (dxz + dyz)/2 − dz² is +0.10, with z along the axis of Vzz. These counts move charge from anions to cations, so they compare only between sites with like neighbours, and to about 0.03 electron. A positive imbalance makes Vzz more positive, but uneven p orbitals, which aren't counted, often outweigh it.", "At Ti, O1 and O2, a coarser mesh of k-points may change the gradient by up to a quarter, or by 0.04 × 10²¹ V/m² where it is small.", "Where the asymmetry is near 1, Vzz's sign and axis say little.", "The remaining notes are on the crystal's structure and ground state.", "The crystal lies 34 meV per atom above another structure of this formula, one from Alexandria in space group C2/m.", "The magnetic order is undecided, since the lowest states are too close to rank with confidence.", "The electrons with a U may settle in several states, and this is the lowest that a search found in this cell.", "The crystal comes out as a metal with its U, which suits insulators: a U favours moments, and an order of charges or orbitals that would open a gap can be missed."]}, "run_times": {"this_property": ["r²SCAN+U single point with electric field gradients, 2 runs (6 atoms, spin-polarised): 25 s (3,087 k-points) and 42 s (5,400 k-points) on 16 vCPUs (Intel Xeon).", "r²SCAN+U single point (6 atoms, 2,304 k-points, spin-polarised): 45 s on 16 vCPUs (Intel Xeon).", "Together these used 30 vCPU-minutes."]}}